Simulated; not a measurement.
{"formula": "FePd5Cu6", "space_group": "Immm", "property": "Bader charges", "method": {"name": "r²SCAN, with Bader's analysis of the density", "program": "our DFT code", "known_error": "In our tests on over 100 crystals, our DFT code's and VASP's mean charges of an element differed by 0.01 e in the median, and by about 0.3 e at most, in perchlorates, where our DFT code's match a calculation with all the electrons."}, "notes": ["Sites are numbered by element in the order of the structure's list, and are given only where an element's atoms differ by 0.05 e or more.", "A Bader charge is not an oxidation state: in a salt it's usually smaller, and in an alloy it also counts how the atoms share the space.", "Our own script averages the atoms' charges, and gives any maximum of the density on a bond between two like atoms of a non-metal or metalloid to those atoms.", "Electrons between the atoms, as in an electride, count as an atom's unless the density has a maximum there.", "The remaining notes are on the crystal's structure and ground state.", "r²SCAN puts the magnetic metals Cr, Fe and Co too low in energy beside many of their compounds, so one that has been made can seem unstable, most of all where that element is among its competing phases.", "r²SCAN can give a metal moments that are too large, or that the real one lacks, and can choose the wrong order."], "values": {"mean_charges_e": {"Fe": 0.7, "Pd": -0.34, "Cu": 0.16}, "charges_of_unlike_sites_e": {"Pd1": -0.3, "Pd2": -0.28, "Pd3": -0.41}, "mean_basin_volumes_Å3": {"Fe": 11.1, "Pd": 15.7, "Cu": 11.3}}, "structure": {"cell": {"a": 3.84, "b": 7.092, "c": 11.554}, "sites": [["Fe", "2a", 0, 0, 0], ["Pd", "2d", 0.5, 0, 0.5], ["Pd", "4i", 0, 0, 0.3293], ["Pd", "4j", 0.5, 0, 0.1555], ["Cu", "4h", 0, 0.2428, 0.5], ["Cu", "8l", 0, 0.252, 0.1664]], "relaxed_in": "r²SCAN", "starting_structure": "a calculated one from the Alexandria database"}, "ground_state": {"method": "r²SCAN", "program": "our DFT code", "energy_above_hull_meV_per_atom": 62, "magnetic_order": "ferromagnetic"}, "run_times": {"this_property": ["Our DFT code, r²SCAN single point with Bader charges (12 atoms, 768 k-points, spin-polarised): 70 s on 16 vCPUs (AMD EPYC)."]}}